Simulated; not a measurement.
{"formula": "TlLa2IO8", "space_group": "C2/m", "property": "band gap", "method": {"name": "HSE06, without phonons or spin–orbit coupling, but for the values that name the coupling", "program": "dft", "known_error": "In our tests on 150 semiconductors to which it gave 1 to 4 eV, HSE06 missed the measured gap by 0.3 eV on average, and was up to about 1 eV too narrow in ionic ones."}, "notes": ["The change that spin–orbit coupling makes to the gap is from HSE06 made self-consistent with it.", "In our tests on five halides of Tl or Pb, HSE06's gap with the coupling was 0.4 to 1.0 eV narrower than the measured one."], "values": {"band_gap_eV": 3.12, "gap_type": "direct", "valence_top_at": "Γ", "conduction_bottom_at": "Γ", "least_direct_gap_eV": 3.12, "band_gap_with_spin_orbit_eV": 3.14, "least_direct_gap_with_spin_orbit_eV": 3.14}, "structure": {"cell": {"a": 6.714, "b": 7.244, "c": 7.511, "beta": 92.47}, "sites": [["Tl", "2a", 0, 0, 0], ["La", "4i", 0.4526, 0, 0.7405], ["I", "2c", 0, 0, 0.5], ["O", "4i", 0.2726, 0, 0.4603], ["O", "4i", 0.2952, 0, 0.0212], ["O", "8j", 0.0457, 0.1757, 0.6847]], "relaxed_in": "r²SCAN", "starting_structure": "a calculated one from the Alexandria database"}, "ground_state": {"method": "r²SCAN", "program": "dft", "energy_above_hull_meV_per_atom": 69, "band_gap_eV": 2.02, "band_gap_with_spin_orbit_eV": 2.04, "magnetic_order": "none"}, "run_times": {"this_property": ["HSE06 single point with band energies (12 atoms, 75 k-points, bands at 5 k-points): 22 s on 16 vCPUs (AMD EPYC).", "HSE06 single point (12 atoms, 30 k-points): 13 s on 16 vCPUs (AMD EPYC).", "HSE06+SOC single point (12 atoms, 30 k-points): 59 s on 16 vCPUs (AMD EPYC).", "Together these used 25 vCPU-minutes."]}}